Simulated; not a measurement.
{"property": "adsorption energy", "adsorbate": "MoCl5", "adsorbate_name": "molybdenum pentachloride", "adsorbate_formula": "Cl5Mo", "surface": "bare NiSi(010), in the setting Pnma, whose b is the shortest axis", "series": ["Adsorption of compounds of Mo on bare NiSi(010), in the setting Pnma, whose b is the shortest axis, changing the ligands", "Adsorption of the compounds MCl5 on bare NiSi(010), in the setting Pnma, whose b is the shortest axis, changing the central atom M", "Adsorption of MoCl5 on bare silicides and aluminides, changing the compound"], "definition": "The energy of the slab with one adsorbate, less those of the relaxed clean slab and the free adsorbate, so that a negative one means binding. It has no zero-point, thermal or spin–orbit term.", "method": "Plane-wave PAW DFT, with a dipole correction and Gaussian smearing of 0.2 eV, extrapolated to none. r²SCAN+rVV10 relaxed the slabs at a cutoff of 570 eV with a shifted 2×2 mesh, and their energies are single points with a shifted 3×3 mesh. rev-vdW-DF2 and vdW-DF2 each relaxed the lowest structure and its references again, with no search of its own (so a looser form may be lower in it) and with the slab scaled to its own lattice, at 510 eV (570 for vdW-DF2). The free adsorbate is in a box, at Γ with 0.01 eV of smearing. The DFT code's cutoffs are the middle of a smooth edge, and its single points have its search for lower electronic states. Its runs with the adsorbate are spin-polarised, with a free moment.", "slab": "The slab was cut from the bulk crystal, with 5 atomic layers. The lowest 2 are held at the bulk's places. Its cell has 40 Ni and 40 Si, and one adsorbate on one side, which is 0.89 per nm².", "search": "The learned potential PET-MAD with D3 and another learned potential proposed poses from 208 starts and 48 further moves. DFT took a few steps in 12 trials, and went on to relax 4. The search was for the whole molecule, and didn't look for its reactions, whose products may lie much lower. Starts were put in contact, so a barrier may lie between the gas and a structure here.", "known_errors": "This sort of face wasn't checked against measurements. On others r²SCAN+rVV10 mostly bound small adsorbates too strongly, with mean errors of 23% for atoms, radicals and CO on bare metals, 31% for other molecules there and 41% on bare conducting compounds. Against the RPA on its own structures, on Cu, Ru, Mo and TiN, r²SCAN+rVV10 bound molecules more strongly by 0.42 eV on average (44%, in 38 cases), and atoms and radicals by 0.45 eV (12%, in 17). rev-vdW-DF2 did so by 21% and 13%. In 70 random cases, two searches that were at least as thorough as this one differed by over 0.05 eV in five (by up to 1.2 eV, or about 50%), and in a sixth only one of them found a minimum with the molecule whole. So a lower structure is missed in a few per cent or more. In 25 cases, 1.3 to 2 times the area moved the energy by 0.02 eV on average (1%), and 0.19 at most. On ten metallic faces two more held layers moved CO's and O's energies by 0.06 eV on average (2%), and by 0.13 at most.", "notes": ["This five-layer slab takes a (1×2) distortion of up to 0.5 Å, which is calculated and not a measured one, and an adsorbate can change it.", "The energies here count from a higher, metastable form."], "doubts": ["Some of these results are doubtful; see the notes after them."], "adsorption_energy_eV": {"r²SCAN+rVV10": -4.59, "rev-vdW-DF2": -3.82, "vdW-DF2": null}, "why_null": {"vdW-DF2": "It didn't keep this form in that functional. It is split into Cl4Mo (bonded to the surface's Ni and Si) and Cl (bonded to the surface's Si). Within the adsorbate 1 Mo–Cl bond opened."}, "agreement": "The 2 functionals agree on the sign. They span 0.77 eV, or 17% of r²SCAN+rVV10's value.", "lower_product_from_another_start": {"about": "So in r²SCAN+rVV10 the whole adsorbate is at best metastable. The barrier to this wasn't calculated and may be high, and other products may lie lower.", "binding": "It is split into Cl4Mo (bonded to the surface's Ni and Si) and Cl (bonded to the surface's Si). Within the adsorbate 1 Mo–Cl bond opened.", "energy_from_the_same_zero_eV": {"r²SCAN+rVV10": -5.09, "rev-vdW-DF2": -4.13, "vdW-DF2": -2.96}}, "in_r²SCAN+rVV10": {"geometry": {"about": "A bond here is a distance within 0.4 Å of the sum of two covalent radii, or 0.3 Å with H.", "binding": "Its Mo is bonded to 2 Si of the surface; 1 of its Cl is bonded to 1 Ni of the surface; 2 of its Cl are each bonded to 1 Si of the surface; 1 of its Cl is bonded to 2 Ni of the surface.", "bonds_to_the_surface": {"adsorbate Mo (which had bonds to 5 Cl) to surface Si": {"ang": [2.54, 2.9], "bond_index_ICOBI": [0.68, 0.2]}, "adsorbate Cl (which had bonds to 1 Mo) to surface Ni": {"ang": [2.25, 2.38, 2.62], "bond_index_ICOBI": [0.24, 0.2, 0.11]}, "adsorbate Cl (which had bonds to 1 Mo) to surface Si": {"ang": [2.21, 2.21], "bond_index_ICOBI": [0.65, 0.62]}}, "height_of_its_lowest_Mo_over_the_outermost_Ni_and_Si_ang": 1.96, "its_most_changed_bonds_free_and_adsorbed_ang": {"Mo–Cl": [[2.235, 2.664], [2.307, 2.65], [2.306, 2.485], [2.235, 2.411]]}, "largest_move_in_the_slab_but_for_H_ang": {"Ni": 0.2}, "shortest_distance_to_its_periodic_images_ang": 5.12}, "parts_of_the_energy_eV": {"straining_the_slab": 0.39, "straining_the_adsorbate": 3.4, "between_its_periodic_images_without_the_slab": -0.01, "joining_the_two_in_those_shapes": -8.37}, "rVV10's_term_within_the_whole_eV": -0.75, "bader_charges_e": {"net_on_the_adsorbate's_atoms": -1.59, "at_its_closest_bonds_before_and_after": {"adsorbate Mo (which had bonds to 5 Cl)": [2.08, 1.38], "surface Si": [0.27, 0.32], "adsorbate Cl (which had bonds to 1 Mo)": [-0.39, -0.53], "surface Ni": [-0.53, -0.24]}}, "dipole_of_the_free_adsorbate_debye": 0.6, "work_function_clean_and_covered_eV": [4.81, 5.5], "d_band_centre_of_the_clean_site_from_the_fermi_level_eV": {"Ni": -1.97}, "moments_muB": {"free_adsorbate": 1.0, "clean_slab": 0.0, "slab_with_the_adsorbate": 2.01, "of_which_on_the_adsorbate_by_hirshfeld": 1.94}, "vibrations": {"about": "Harmonic and unscaled. The slab is fixed but for atoms bonded to the adsorbate (unless 6.5 or more times as heavy as their partner), so some modes are partly the slab's. The zero-point change is with all of it fixed. The adsorbed list has only modes with over 12% of their kinetic energy on the adsorbate, so it may lack the Mo–Si and Si–Cl stretching against the surface, in which mostly the slab's lighter atom moves. Modes against the surface are rough, and those under 100 cm⁻¹ aren't listed.", "free_per_cm": [442, 415, 394, 383, 321, 184, 177, 175, 147, 123], "adsorbed_per_cm": [394, 394, 382, 366, 308, 294, 282, 277, 241, 221, 205, 193, 189, 186, 180, 179, 178, 170, 163, 158, 157, 149, 141, 138, 109], "change_of_zero_point_energy_on_adsorption_eV": 0.02}, "other_relaxed_structures": [{"binding": "Its Mo is bonded to 1 Si of the surface; 2 of its Cl are each bonded to 1 Ni of the surface; 2 of its Cl are each bonded to 1 Si of the surface.", "closest_bonds": ["adsorbate Mo (which had bonds to 5 Cl) to surface Si, 2.53 Å", "adsorbate Cl (which had bonds to 1 Mo) to surface Ni, 2.25 Å"], "energy_from_the_same_zero_eV": -4.34}], "structure": {"about": "In Å, from the slab's nearest atom, with z along the outward normal.", "cell_ang": [[10.179, 0.0, 0.0], [0.0, 11.095, 0.0], [0.0, 0.0, 28.0]], "adsorbate": ["Mo 3.27 1.12 1.90", "Cl 2.95 -1.23 2.34", "Cl 5.69 0.59 2.02", "Cl 0.62 0.91 1.91", "Cl 3.01 1.62 4.13", "Cl 4.39 3.53 1.90"], "nearest_atoms_of_the_slab": ["Si 0.00 0.00 0.00", "Si 5.11 -0.08 0.00", "Ni 3.35 -1.53 0.14", "Ni 5.79 4.09 0.07", "Si 2.45 2.59 0.00", "Ni 3.34 4.90 -0.06", "Ni 3.48 1.01 -1.35", "Si 4.36 3.25 -1.51", "Ni 0.81 -2.26 -0.18", "Ni 0.93 1.57 -1.53", "Si 7.55 2.71 -0.13", "Si 2.58 -3.77 -0.11", "Si 5.17 6.39 -0.14", "Ni 5.97 -2.27 -0.21", "Ni 6.00 1.59 -1.50", "Ni 0.80 4.12 -0.05", "Ni -1.71 -1.47 -0.08"]}}, "as_the_other_functionals_relaxed_it": {"rev-vdW-DF2": {"lattice_longer_by_percent": 0.9, "binding": "Its Mo is bonded to 2 Si of the surface; 1 of its Cl is bonded to 1 Ni of the surface; 2 of its Cl are each bonded to 1 Si of the surface; 1 of its Cl is bonded to 2 Ni of the surface. Within the slab 3 Ni–Si bonds formed.", "bond_from_its_Mo_to_Si_ang": 2.54, "clean_slab's_largest_move_from_r²SCAN+rVV10's_scaled_one_ang": 0.5}}, "orbital_levels_from_the_vacuum_eV": {"about": "An empty level within 1.2 eV of the vacuum is left out.", "r²SCAN+rVV10": {"free_adsorbate": {"highest_filled": -6.44, "lowest_empty": -5.95}}}, "notes_on_the_results": {"doubts": ["In rev-vdW-DF2 an atom of the slab far from the adsorbate moved by 0.5 Å, so that value may depend on the size of the cell, and compare two forms of the slab.", "It counts as whole, but has 1 Mo–Cl bond stretched by over 18%, and so has gone part of the way to a reaction."]}, "runs_below": "They are those on the slab with its adsorbate, and any that ran out of memory. The references' had like inputs, and are left out with their warnings. The first steps were stopped after six on purpose, which the DFT code can call a failure.", "run_times": ["relaxations with a learned potential, and not DFT (86 atoms): 16 s on one shared H100.", "search for poses with the learned potential PET-MAD-S 1.6.0 and D3 (86 atoms): 1,181 s on 16 vCPUs (AMD EPYC).", "r²SCAN+rVV10 first steps from several poses in the DFT code, 4 runs (86 atoms): 974 to 3,148 s each on 8 vCPUs (Intel Xeon).", "r²SCAN+rVV10 relaxation, 2 runs (86 atoms): 490 to 655 s each on 8 vCPUs (AMD EPYC, Intel Xeon).", "run in the DFT code that needed more memory, 3 runs: 174 to 1,558 s each on 8 vCPUs (AMD EPYC, Intel Xeon).", "r²SCAN+rVV10 forces at displaced structures, for vibrations, in the DFT code (86 atoms): 5,285 s on 16 vCPUs (AMD EPYC).", "r²SCAN+rVV10 single point, 3 runs (86 atoms): 270 to 1,560 s each on 16 vCPUs (AMD EPYC, Intel Xeon).", "rev-vdW-DF2 relaxation, 2 runs (86 atoms): 529 to 853 s each on 8 vCPUs (Intel Xeon).", "rev-vdW-DF2 single point, 2 runs (86 atoms): 193 to 482 s each on 16 vCPUs (AMD EPYC, Intel Xeon).", "vdW-DF2 relaxation, 2 runs (86 atoms): 289 to 499 s each on 16 vCPUs (Intel Xeon).", "vdW-DF2 single point, 2 runs (86 atoms): 586 to 808 s each on 16 vCPUs (Intel Xeon)."]}